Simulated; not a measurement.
{"formula": "Y3Al", "space_group": "Pm-3m", "property": "core-level shift in X-ray photoemission", "of": {"line": "Al 2p", "reference": "aluminium, in space group 225"}, "method": {"name": "r²SCAN without spin–orbit coupling, with a core electron lifted to the Fermi level on one atom in a supercell of 32 atoms, and the valence electrons relaxed (ΔSCF). Our own script subtracts the reference crystal's result", "program": "VASP 6.6.1", "known_error": "Our only tests on magnets were ten lines of Fe, Co, Ni, NiO, Co₃Sn₂S₂, CuBi₂O₄ and VN (to which r²SCAN gives moments), of which divalent Cu's lay 1.5 eV below the measured one, and the others from 0.7 below to 0.4 above, while in ionic oxides without moments most lines were about 1 eV too high."}, "notes": ["A positive shift is a higher binding energy than the reference's. The initial-state part is from the level's depth in the ground state, and the screening part is positive where the hole is screened less well than in the reference. Satellites, vibrations and surfaces are left out.", "The level's depth is from the crystal's own cell, and the screening part from two runs of the supercell with the same settings, with the hole and without. There the hole's atom is a species of its own, and the others may have softer PAW files.", "The reference was calculated at its measured structure.", "The remaining notes are on the crystal's structure and ground state.", "A real form can lie above another if it is made at high pressure or temperature. DFT can also misrank two forms, as r²SCAN puts rutile above anatase, and hcp Co above bcc."], "caution": "The crystal's structure or ground state is in some doubt; see the notes after the results.", "values": {"binding_energy_from_the_fermi_level_eV": 71.83, "binding_energy_shift_eV": -0.87, "initial_state_part_eV": -0.87, "screening_part_eV": 0.0, "counted_from": "the Fermi level", "reference_counted_from": "the Fermi level"}, "structure": {"cell": {"a": 4.794}, "sites": [["Y", "3c", 0, 0.5, 0.5], ["Al", "1a", 0, 0, 0]], "relaxed_in": "r²SCAN", "starting_structure": "a calculated one from the Materials Project"}, "ground_state": {"method": "r²SCAN", "program": "our DFT code", "energy_above_hull_meV_per_atom": 64, "magnetic_order": "ferromagnetic"}, "notes_on_the_results": {"notes": ["The spins were started in the crystal's ferromagnetic order. The reference, aluminium, is calculated with no moments allowed, so any shift includes what the moments themselves do.", "The remaining notes are on the crystal's structure and ground state.", "Another structure of this formula, one from Alexandria in space group Immm, lies 30 meV per atom below the crystal.", "DFT often gives a metal weak moments that the real one lacks, so this one's may not be real."]}, "run_times": {"this_property": ["VASP, r²SCAN ground state with its core levels, 2 runs: 12 s (1 atom, 23×23×23 k-mesh) and 2.5 min (4 atoms, 2,048 k-points, spin-polarised) on 16 vCPUs (AMD EPYC).", "VASP, r²SCAN ΔSCF core-level binding energy from a ground state and a core-hole run, 2 runs: 77 s (27 atoms, 4×4×4 k-mesh) and 10 min (32 atoms, 32 k-points, spin-polarised) on 16 vCPUs (AMD EPYC).", "Together these used 3.7 vCPU-hours.", "Its runs, timed or not, include those on its reference."]}}